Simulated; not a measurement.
{"what": "The passage of one He atom from the gas through monolayer 1H-WS₂ with one S vacancy in the upper face.", "series": ["Gases through monolayer 1H-WS₂ with one S vacancy in the upper face (the gas changes)", "He through openings in monolayer 1H-WS₂ (the opening changes)", "He through sheets with one chalcogen vacancy in the upper face (the sheet changes)"], "method": "Plane-wave PAW DFT in VASP 6.6.1, with Gaussian smearing of 0.01 eV, and a correction of the energy for the cell's dipole. Structures, and every value that names no other method, are from r²SCAN+rVV10 on Γ alone, at its own lattice constant. Structures, paths and vibrations are on quicker settings (450 eV, coarser grids and softer datasets), and the values under energies are single points at 500 eV. At each minimum and top the next lower total moment was tried too. So was the next higher, if the free guest and the empty sheet have that much, if moments were opposed, or if the gap for turning a spin was under 1.2 eV. Where a low-lying state had two or more unpaired electrons on separate atoms, one start with those opposed was tried as well. The values of HSE06+D3(BJ), rev-vdW-DF2, RPBE+D3(0) are single points at those structures, from r²SCAN+rVV10's lowest spin state and any of another total within 0.4 eV, and not their own minima or saddles. HSE06's coarse exchange grid moves a helium atom's energy with its place, so each of its values counts from the lone atom at that same place. D3 is added by the library dftd3, with no three-body term. Each value under energies includes the change that r²SCAN+rVV10 gave on a shifted 2×2 k-mesh. The periodic cell is neutral, with one guest, and the sheet free-standing, with no substrate or field. Spin is collinear, with no spin–orbit coupling. Energies are static, with no zero-point or thermal terms, except where they say so.", "search": "The learned potential PET-MAD-S 1.6 proposed the structures. It relaxed the gas from 36 random places and turns within the sheet, each at a fixed height and within 2.0 Å of the defect's middle, and from ten above it. From 6 of the lowest of those in which the gas and the sheet stayed whole, it pulled the gas out to both sides, which gave 6 whole ways through. r²SCAN+rVV10 followed the lowest 2 unlike ones from end to end, by our own optimiser: each image was relaxed across the path, with a spring to its proposed place, and the saddles of any highest humps were then converged with no spring. A saddle's order was tested only in the gas's own vibrations. Minima were relaxed in r²SCAN+rVV10 with every atom free and the cell fixed. No way was tried on which the gas comes out in pieces or changes atoms with the sheet, and reactions weren't searched for, so a lower route or minimum may exist.", "lab_check": "This kind missed four of its five marks against measurements, in r²SCAN+rVV10, one of them only for want of two rates. The barriers out of bilayer silica's cage for Ar, Kr and Xe are 1% under, 11% over and 22% over those that we infer from release temperatures on Ru (Zhong et al., Adv. Funct. Mater. 29, 1806583), so their rise from Ar to Xe is 57% too steep. Ten wells on graphene are 19% deeper in all than values scaled from graphite's, and neon's twice as deep. Three wells' heights are within 4%. Of twelve measured limits on rates through perfect sheets, ten are met, and for two we have no rate. We found no measured barrier for a known vacancy, boundary or hole, so those are unchecked.", "known_errors": "The search can miss a lower path or minimum. Eight random cases were searched again, harder and from another seed: seven gave the same within 2 meV, and one a top 16% higher. In cells 1.8 times as large, three cases on graphene and h-BN had tops and wells within 7%. The other functionals are at the main one's lattice constant, so part of their spread is strain. In graphene and h-BN, RPBE gains about 0.8 eV for each Å by which the sheet's bonds lengthen in all, which can be most of a low barrier, and rev-vdW-DF2 a third of that. On the chalcogenides that turns the relaxations' noise into up to 0.01 eV, or all of helium's well. ", "definitions": "Energies count from the free, relaxed gas and the empty sheet, unless they say otherwise. The path runs from above the sheet to below it. A height is that of the gas's centre of mass over the sheet's middle plane, as that lies about the opening. A well is a minimum in which the gas is whole, and none of its atoms lies within 1.2 times their covalent radii's sum of one of the sheet's. A minimum that fails that test counts as bonded, but for a noble gas's. The energy that is simply called the well's is that of the lowest before the path's first hump, or where the faces are alike, of any deeper one after its last, whose mirror image would come first. One within the opening is any between the first and last humps, and can lie outside the sheet. The contacts are the shortest, and the tightest for the atoms' covalent radii, and needn't be whole shells. An element's widening is the mean move, away from the gas and within the sheet's plane, of its atom that is nearest to the gas and any up to 0.3 Å further.", "empty_sheet": {"cell": "W27S53", "lattice_constant_A": 3.175, "faces_are_alike": false, "widest_straight_channel_radius_to_the_nuclei_A": 1.76, "cell_moment_muB": 0, "gap_between_the_cells_levels_at_Γ_eV": {"r²SCAN+rVV10": 1.48, "HSE06+D3(BJ)": 1.93}, "about": "It was relaxed from the lowest form that an earlier search, in our DFT code, had found from starts near the plain cut. One whose atoms have hopped to other sites could be lower.", "largest_move_as_the_opening_relaxed_A": 0.13}, "free_gas": {"moment_muB": 0}, "energies": {"top_over_the_free_gas_eV": {"r²SCAN+rVV10": 5.76, "HSE06+D3(BJ)": 5.8, "rev-vdW-DF2": 5.63, "RPBE+D3(0)": 5.86}, "well_over_the_free_gas_eV": {"r²SCAN+rVV10": -0.022, "HSE06+D3(BJ)": -0.028, "rev-vdW-DF2": -0.034, "RPBE+D3(0)": -0.043}, "top_over_the_well_eV": {"r²SCAN+rVV10": 5.78, "HSE06+D3(BJ)": 5.82, "rev-vdW-DF2": 5.66, "RPBE+D3(0)": 5.9}}, "agreement": {"top_over_the_free_gas": "The 4 functionals span 0.23 eV (4% of r²SCAN+rVV10's value), and agree on the sign.", "well_over_the_free_gas": "The 4 functionals span 0.021 eV (95% of r²SCAN+rVV10's value), and agree on the sign."}, "the_gas's_vibrations_per_cm": {"about": "Harmonic, with the sheet held still, and negative where imaginary. Those under about 100 are within the noise.", "at_the_top": [903, 1014], "along_the_path": -72}, "what_zero_point_energy_would_add_to_the_top_eV": 0.119, "rates": {"about": "Passages a second through one opening, from the gas at 1 bar, by harmonic transition-state theory with no tunnelling: the prefactor times exp(−top/kT). The prefactor has the ideal gas's free energy, and its vibrations and zero-point energy, free and at the top, with the sheet held still and soft or imaginary modes taken as at least 50 cm⁻¹. It counts one saddle, however many alike there are, and assumes that the opening is empty, so it's rough, by a factor of ten or more. A method whose rate would exceed that at which the gas arrives at the channel is left out.", "at_25_C": {"the_gas's_entropy_J_per_mol_K": 126, "log10_of_arrivals_per_s": 8.9, "log10_of_the_prefactor_per_s": 5.3, "log10_of_the_rate_per_s": {"r²SCAN+rVV10": -92.1, "HSE06+D3(BJ)": -92.8, "rev-vdW-DF2": -89.9, "RPBE+D3(0)": -93.8}, "spread_in_decades": 3.9}, "at_400_C": {"the_gas's_entropy_J_per_mol_K": 143, "log10_of_arrivals_per_s": 8.7, "log10_of_the_prefactor_per_s": 6.0, "log10_of_the_rate_per_s": {"r²SCAN+rVV10": -37.1, "HSE06+D3(BJ)": -37.4, "rev-vdW-DF2": -36.2, "RPBE+D3(0)": -37.9}, "spread_in_decades": 1.7}}, "well_before_the_top": {"height_A": 3.97, "from_the_axis_A": 0.08, "closest_contacts_A": ["He to W 4.29", "He to W 4.34", "He to W 4.35", "He to S 3.81", "He to S 3.82", "He to S 3.86"], "bader_charge_e": -0.01, "largest_move_of_a_sheet_atom_A": 0.0, "cell_moment_muB": 0, "gap_between_the_cells_levels_at_Γ_eV": {"r²SCAN+rVV10": 1.48, "HSE06+D3(BJ)": 1.94}}, "top_of_the_path": {"height_A": -0.72, "from_the_axis_A": 1.72, "closest_contacts_A": ["He to W 1.72"], "bader_charge_e": -0.11, "widening_A": {"W": 0.17}, "largest_move_of_a_sheet_atom_A": 0.29, "cell_moment_muB": 0, "gap_between_the_cells_levels_at_Γ_eV": {"r²SCAN+rVV10": 0.74, "HSE06+D3(BJ)": 1.18}, "energy_of_deforming_the_sheet_alone_eV": 1.21}, "path": {"about": "In r²SCAN+rVV10 on the quicker settings and the coarser mesh, with the smearing's entropy. Here energies count from the first image, in which the gas is already near the sheet, at about -0.01 eV from the free gas. The images include the saddles that were climbed. The others are only roughly relaxed, on springs, and can lie a few per cent over those. Of two humps that mirror each other only one was climbed. ", "images_height_A": [4.62, 4.09, 3.58, 3.19, 2.76, 2.22, 1.74, 1.27, 0.74, 0.31, -0.14, -0.72, -1.09, -1.6, -2.12, -2.64, -3.16, -3.68, -4.09, -4.6], "images_eV": [0.0, -0.01, 0.0, 0.04, 0.2, 0.7, 1.58, 2.66, 3.77, 4.78, 5.25, 5.69, 5.09, 3.5, 1.98, 0.95, 0.36, 0.1, 0.03, 0.01], "saddles": [{"height_A": -0.72, "eV": 5.69}], "other_paths_tops_eV": [5.69]}, "structures": {"about": "Cartesian positions in Å, from r²SCAN+rVV10, of the guest and then of 24 of the sheet's atoms about its way.", "cell": [[14.286, 8.248, 0.0], [-14.286, 8.248, 0.0], [0.0, 0.0, 17.0]], "empty": ["W 3.14 -1.81 -0.03", "W 1.52 0.88 -0.08", "S 3.08 0.00 1.52", "S 3.16 0.02 -1.60", "W -1.52 0.88 -0.08", "S 0.00 0.00 -1.69", "W -3.16 3.65 0.00", "S -1.54 2.66 1.52", "S -1.60 2.73 -1.60", "W 0.00 3.63 -0.03", "S 1.54 2.66 1.52", "S 1.60 2.73 -1.60", "S 0.00 5.46 1.55", "S 0.00 5.50 -1.56", "W 3.16 3.65 0.00", "W -3.14 -1.81 -0.03", "S -1.54 -2.66 1.52", "S -1.56 -2.75 -1.60", "W 0.00 -1.75 -0.08", "S 1.54 -2.66 1.52", "S 1.56 -2.75 -1.60", "W -4.74 0.92 0.00", "S -3.08 0.00 1.52", "S -3.16 0.02 -1.60"], "well_before_the_top": ["He -0.08 0.02 3.87", "W 3.14 -1.82 -0.03", "W 1.52 0.87 -0.09", "S 3.07 0.00 1.52", "S 3.16 0.02 -1.60", "W -1.52 0.87 -0.09", "S 0.00 0.00 -1.70", "W -3.16 3.65 0.00", "S -1.54 2.66 1.52", "S -1.60 2.73 -1.60", "W 0.00 3.63 -0.03", "S 1.54 2.66 1.52", "S 1.60 2.73 -1.60", "S 0.00 5.46 1.56", "S 0.00 5.50 -1.56", "W 3.16 3.65 0.00", "W -3.14 -1.82 -0.03", "S -1.54 -2.66 1.52", "S -1.57 -2.75 -1.60", "W 0.00 -1.75 -0.09", "S 1.54 -2.66 1.52", "S 1.56 -2.75 -1.60", "W -4.74 0.92 0.00", "S -3.07 0.00 1.52", "S -3.16 0.02 -1.60"], "top_of_the_path": ["He -0.33 1.69 -0.89", "W 3.18 -1.84 -0.01", "W 1.63 0.78 -0.11", "S 3.11 -0.03 1.55", "S 3.24 -0.03 -1.61", "W -1.68 0.81 -0.26", "S 0.06 -0.19 -1.78", "W -3.23 3.70 -0.04", "S -1.54 2.64 1.33", "S -1.76 2.93 -1.74", "W 0.04 3.79 -0.08", "S 1.53 2.65 1.46", "S 1.62 2.75 -1.60", "S 0.00 5.50 1.57", "S 0.01 5.61 -1.59", "W 3.17 3.65 0.00", "W -3.15 -1.82 -0.08", "S -1.54 -2.65 1.51", "S -1.55 -2.79 -1.60", "W 0.04 -1.81 -0.08", "S 1.56 -2.67 1.55", "S 1.61 -2.81 -1.57", "W -4.75 0.91 -0.05", "S -3.08 0.00 1.46", "S -3.28 -0.04 -1.73"]}, "run_times": ["r²SCAN+rVV10 relaxations of the perfect sheet's unit in VASP, at eight lattice constants (3 atoms): 508 s on 32 vCPUs (AMD EPYC).", "r²SCAN+rVV10 relaxation in VASP, with any trials of other spin states, 5 runs (80 to 81 atoms): 286 to 526 s each on 32 vCPUs (Intel Xeon).", "a search for resting places and paths, by the learned potential PET-MAD-S 1.6 (81 atoms): 563 s on 8 vCPUs (AMD EPYC).", "r²SCAN+rVV10 relaxation of one image across its path, in VASP, 40 runs (81 atoms): 385 to 3,715 s each on 16 vCPUs (AMD EPYC, Intel Xeon).", "r²SCAN+rVV10 search for a saddle in VASP, with the guest's vibrations and any trials of other spin states there, 2 runs (81 atoms): 1,823 to 7,143 s each on 32 vCPUs (AMD EPYC, Intel Xeon).", "single points in VASP, with any trials of other spin states, by r²SCAN+rVV10, rev-vdW-DF2, RPBE+D3(0), 3 runs (80 to 81 atoms): 2,289 to 5,419 s each on 16 vCPUs (AMD EPYC).", "single points in VASP, with any trials of other spin states, by r²SCAN+rVV10, HSE06+D3(BJ), 3 runs (80 to 81 atoms): 2,351 to 3,676 s each on 32 vCPUs (AMD EPYC, Intel Xeon).", "single points in VASP, with any trials of other spin states, by r²SCAN+rVV10, HSE06+D3(BJ), 3 runs (1 atoms): 100 to 237 s each on 8 vCPUs (AMD EPYC).", "single points in VASP, with any trials of other spin states, by r²SCAN+rVV10 (80 atoms): 3,269 s on 16 vCPUs (AMD EPYC).", "single points in VASP, with any trials of other spin states, by r²SCAN+rVV10, rev-vdW-DF2, RPBE+D3(0) (1 atoms): 313 s on 8 vCPUs (AMD EPYC).", "single points in VASP, with any trials of other spin states, by r²SCAN+rVV10 (1 atoms): 49 s on 8 vCPUs (AMD EPYC)."]}